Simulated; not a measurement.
{"material": "amorphous Ni₅₇Zr₃₅Si₈", "nominal_atomic_percent": {"Ni": 57.0, "Si": 8.0, "Zr": 35.0}, "how_its_cells_were_made": "The learned potential PET-MAD-S 1.6 cooled 6 melts of about 100 atoms (starting temperature 2200 to 2400 K) at 24 to 26 K/ps, with its pressure corrected to DFT's, to 45% of their starting temperature, and then to 300 K in a few ps. VASP, in r²SCAN at one k-point, without spin, then relaxed each glass's atoms and volume at 0 K. So fast a quench leaves more disorder than a real glass has, and the composition may really crystallise or unmix.", "cell": "Number 1 of 6. One cell's values scatter about the glass's.", "atoms_in_the_cell": {"Ni": 57, "Si": 8, "Zr": 35}, "structure": {"method": "A learned potential's quench, relaxed in r²SCAN by VASP.", "cubic_cell_side_angstrom": 11.372, "positions_angstrom": {"Ni": [[8.74, 4.68, 5.77], [5.76, 9.6, 10.54], [3.45, 6.55, 10.59], [3.49, 1.45, 5.13], [11.35, 4.0, 5.97], [6.51, 6.44, 2.73], [2.17, 9.47, 8.24], [2.45, 7.92, 2.24], [6.12, 4.39, 1.3], [8.19, 5.42, 0.98], [9.42, 9.72, 4.06], [0.52, 3.9, 10.77], [10.03, 5.4, 3.92], [10.93, 9.34, 5.95], [9.9, 1.92, 6.0], [7.83, 5.25, 9.87], [3.53, 10.54, 10.29], [4.03, 8.44, 0.5], [7.06, 7.88, 9.12], [6.02, 5.14, 4.99], [9.13, 2.47, 2.14], [10.44, 5.07, 9.33], [1.17, 1.75, 5.92], [0.0, 2.14, 1.15], [6.63, 3.11, 8.39], [5.92, 2.01, 4.59], [8.03, 9.07, 0.01], [10.97, 1.7, 9.81], [1.84, 10.71, 5.53], [3.86, 9.29, 6.38], [1.41, 6.09, 0.55], [2.1, 3.47, 4.51], [1.11, 11.02, 9.67], [3.45, 5.26, 8.42], [3.33, 9.84, 3.76], [10.33, 9.54, 1.16], [7.36, 11.35, 11.36], [3.64, 5.5, 4.46], [10.56, 0.34, 2.68], [1.89, 3.72, 1.72], [1.98, 5.41, 6.37], [4.24, 6.66, 6.54], [8.23, 10.56, 2.09], [8.4, 1.3, 9.61], [4.53, 0.62, 3.03], [7.55, 10.3, 9.23], [4.31, 2.94, 0.42], [3.77, 2.79, 8.95], [8.86, 6.34, 8.01], [7.64, 9.91, 5.72], [5.54, 10.42, 7.87], [2.77, 10.42, 1.44], [9.5, 0.68, 0.62], [7.0, 9.0, 3.69], [6.84, 2.9, 10.87], [5.32, 1.51, 7.05], [10.78, 7.61, 4.11]], "Si": [[11.08, 0.15, 4.87], [7.0, 3.21, 6.11], [0.06, 8.74, 8.4], [6.04, 8.42, 6.72], [2.69, 4.34, 10.71], [0.07, 7.54, 1.64], [4.24, 0.65, 0.79], [0.51, 11.23, 0.78]], "Zr": [[3.9, 5.81, 1.57], [1.58, 8.83, 11.03], [4.28, 8.19, 8.9], [10.78, 6.38, 6.5], [5.69, 9.86, 1.77], [4.74, 7.73, 4.17], [8.74, 7.75, 2.2], [3.11, 0.43, 7.67], [8.09, 7.17, 5.09], [1.85, 8.03, 6.01], [9.21, 3.44, 7.94], [6.66, 1.63, 1.7], [10.95, 2.88, 3.81], [1.3, 5.76, 3.62], [9.96, 10.51, 10.14], [6.55, 5.76, 7.44], [11.11, 0.27, 7.56], [0.76, 9.6, 3.25], [8.31, 0.75, 4.23], [9.73, 7.21, 10.53], [2.12, 1.62, 10.81], [7.74, 4.14, 3.41], [6.41, 7.12, 0.09], [1.97, 1.12, 2.96], [10.64, 4.93, 1.46], [1.21, 3.22, 8.15], [7.73, 0.64, 7.3], [8.85, 8.89, 7.59], [5.29, 4.67, 10.06], [1.31, 6.3, 9.08], [5.55, 0.97, 9.75], [4.1, 3.73, 6.42], [5.33, 10.9, 5.21], [9.26, 3.23, 10.99], [4.35, 3.34, 3.15]]}}, "density": {"method": "The volume that VASP's r²SCAN gave after the learned potential's quench.", "known_error": "Against 31 measured amorphous metals it was 3% high on average, and its root-mean-square error in a change was 9%.", "g_per_cm3": 7.64}, "resistivity": {"method": "Calculated by the Kubo–Greenwood formula, in r²SCAN without spin, by our plane-wave PAW DFT code, at 500 eV on a shifted 3×3×3 mesh. The formula's delta function is broadened to a half-width of 0.1 eV at 1/e of its height. The conductivity is averaged over the axes. The structure is VASP's relaxed one, with no thermal motion, so the temperature enters only by the Fermi function. Spin–orbit coupling, localisation beyond the cell, and a real sample's impurities, voids and surfaces are left out.", "known_error": "It narrowly missed our bar on 93 measured amorphous metals with under 40% of Mn, Fe and Co. It was about 10% low on average, and the root-mean-square error of the logarithm was 26% (32% among films), against 53% for one constant. By a split made afterwards, the 71 that are based on transition metals give 21% against 28%, with 83% of clearly different pairs in the right order, where our bar is 85%. All ten that measure over 300 µΩ cm came out at 0.4 to 0.7 of that. Only one of the 93 held nitrogen, and none was a boride or phosphide of an early transition metal.", "at_300_k_microohm_cm": 184.0, "at_other_broadenings_microohm_cm": {"0.05 eV": 193.0, "0.2 eV": 180.0, "0.4 eV": 172.0}, "notes_on_the_results": {"cautions": ["Among the checked alloys that were calculated at 100 to 200 µΩ cm, one constant did as well as this method (22%), so a small difference from another such alloy may not be real."]}}, "density_of_states": {"method": "Our sums over the same levels, in r²SCAN without spin, by our plane-wave PAW DFT code, each broadened by exp(−x²/s²) with s = 0.15 eV, and counting both spins.", "known_error": "It wasn't checked against measurements. A measured Sommerfeld coefficient is larger than the bare one, by the electrons' coupling to vibrations and spins.", "at_the_fermi_level_per_ev_and_atom": 0.7}, "run_times": ["r²SCAN ground state and Kubo–Greenwood sums in our DFT code (100 atoms): 254 s on 16 vCPUs (AMD EPYC)."]}